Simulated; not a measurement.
{"formula": "SrAu3Sc4O12", "space_group": "Im-3", "property": "Mössbauer parameters", "of": {"nucleus": "197Au"}, "method": {"name": "r²SCAN", "program": "dft", "known_error": "Those of linear gold(I) were 11 to 38% too small, and those of square-planar gold(III) up to 1.9 mm/s off, most of all where the measured one is near zero. These runs use the DFT code's usual PAW data, as the ground state did."}, "notes": ["The hyperfine field rests on the calculated magnetic order, leaves out its orbital and dipolar parts, which can be as large, and isn't given as a value. It has hardly been tested at this nucleus, and may be several times off.", "Spin–orbit coupling is left out, which can move the gradients at and beside Au. In our tests it moved some heavy elements' by next to nothing, and Bi's in Bi₂Se₃ by over half.", "The gradients are those of the magnetic state, whose order, uneven filling of the orbitals or slight distortion can give a site a gradient or an asymmetry that the structure's symmetry forbids.", "Where the asymmetry is near 1, the signs and Vzz's axis say little.", "The remaining notes are on the crystal's structure and ground state.", "Without a U, r²SCAN can turn an insulating oxide or halide with moments into a metal.", "r²SCAN can give a metal moments that are too large, or that the real one lacks, and can choose the wrong order."], "caution": "The crystal's structure or ground state is in some doubt; see the notes after the results.", "values": {"sites": {"Au": {"isomer_shift_mm_per_s": null, "quadrupole_splitting_mm_per_s": -0.88, "Vzz_1e21_V_per_m2": -7.28, "asymmetry": 0.96, "Vzz_axis": "along ⟨100⟩", "contact_hyperfine_field_T": null}}}, "structure": {"cell": {"a": 7.852}, "sites": [["Sr", "2a", 0, 0, 0], ["Au", "6b", 0, 0.5, 0.5], ["Sc", "8c", 0.25, 0.25, 0.25], ["O", "24g", 0, 0.1691, 0.3085]], "relaxed_in": "r²SCAN", "starting_structure": "a calculated one from the Alexandria database"}, "ground_state": {"method": "r²SCAN", "program": "dft", "energy_above_hull_meV_per_atom": 63, "magnetic_order": "ferromagnetic", "kind_of_order_is_decided_in_this_method": false}, "notes_on_the_results": {"notes": ["The parameters are for atoms at rest. Velocities are for the γ ray of 77.3 keV. The splitting has the sign of eQVzz, for the ground level's tabulated quadrupole moment Q of +547 mb (Stone, IAEA, INDC(NDS)-0833, 2021).", "At Au the isomer shift comes out as +0.99 mm/s.", "At Au the calculation gives a contact hyperfine field of +16.5 T, counted as positive along the crystal's net spin moment.", "By Löwdin's projections in the DFT code, Au's d orbitals hold 8.94 electrons, and dxy + dx²−y² − (dxz + dyz)/2 − dz² is +0.39, with z along the axis of Vzz. These counts move charge from anions to cations, so they compare only between sites with like neighbours, and to about 0.03 electron. A positive imbalance makes Vzz more positive, but uneven p orbitals, which aren't counted, often outweigh it.", "The isomer shift is against a source in Pt, from the density at the nucleus by a straight line that is fitted to the measured shifts of 12 sites. It misses those by nearly a fifth of their range, so the shift isn't given as a value.", "The remaining notes are on the crystal's structure and ground state.", "The magnetic order is undecided, since a rougher run with opposed spins, which are slight within the atomic spheres, ended near or below parallel spins and wasn't followed up.", "The ground state's Fermi level lies about 0.2 eV below a gap of about 2.1 eV, with 1 hole between them for every 20 atoms. A functional without exact exchange, or a high symmetry, can spread out a carrier that the real crystal traps."]}, "run_times": {"this_property": ["r²SCAN single point with electric field gradients (20 atoms, 864 k-points, spin-polarised): 5.2 min on 4 vCPUs (Intel Xeon).", "r²SCAN single point with electric field gradients on a coarser k-mesh as a check (20 atoms, 8×8×8 k-mesh, spin-polarised): 4.5 min on 4 vCPUs (Intel Xeon).", "r²SCAN single point (20 atoms, 8×8×8 k-mesh, spin-polarised): 26 s on 16 vCPUs (AMD EPYC).", "Together these used 46 vCPU-minutes."]}}